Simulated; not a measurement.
{"formula": "ZnIn2TeSe3", "space_group": "P1", "property": "point defect", "of": {"defect": "N on Se's site", "site": ["Se", "1a", 0.385, 0.9214, 0.26]}, "method": {"name": "r²SCAN+rVV10 supercell at one k-point, searched from several starting structures in PBEsol, corrected for its size, and set against HSE06's band edges", "program": "VASP 6.6.1, with our DFT code for the band edges and the permittivity, and pydefect 0.10.1 for the correction", "known_error": "Twenty-four acceptors' levels were 0.26 eV from measured ones on average, and mostly too deep, and localised holes were up to 0.8 eV too deep; formation energies were 0.5 eV off for Schottky and Frenkel pairs, nearly all in halides, and a like calculation of neutral oxygen vacancies was 0.8 eV off."}, "notes": ["N₂ is taken as no richer than at 1000 K and 1 bar, and all else is at 0 K.", "Only the nearest neighbours are listed, so longer bonds may be left out.", "The remaining notes are on the crystal's structure and ground state.", "The gap in r²SCAN+rVV10 is typically 20 to 30% too narrow, by our tests."], "caution": "Some of these results are doubtful; see the notes after them.", "values": {"host_band_gap_eV": 1.66, "stable_charges": [0, -1], "further_charges_may_be_stable": true, "transition_levels": [{"charges": "0/-1", "above_valence_band_eV": 0.61, "below_conduction_band_eV": 1.05, "kind": "hole localised at the defect"}], "formation_energy_with_fermi_level_at_valence_band_top_eV": {"0": 3.0, "-1": 3.61}, "formation_energy_with_fermi_level_in_mid_gap_eV": 2.78, "growth_for_these_energies": {"favours_the_defect": "most", "chemical_potentials_from_elements_at_0_K_eV": {"N": -1.03, "Se": -0.82}, "in_equilibrium_with": ["the phases into which the crystal would decompose, in its place", "N₂ gas at 1000 K and 1 bar", "solid ZnIn₂Se₄ from the Materials Project", "solid ZnIn₂Te₄ from the Materials Project", "solid InTe (structure by analogy)", "solid ZnSe from the Materials Project"]}, "unpaired_electrons": {"0": 1, "-1": 0}, "capture_of_a_carrier": {"charge_before": 0, "captures": "electron", "zero_phonon_line_eV": 1.05, "relaxation_energy_eV": 0.36, "mean_phonon_energy_meV": 23, "huang_rhys_factor": 15.8, "classical_barrier_to_nonradiative_capture_eV": 0.32, "emission_peak_if_radiative_eV": 0.68, "emission_width_at_300_K_eV": 0.33}}, "structure": {"cell": {"a": 5.817, "b": 5.836, "c": 7.105, "alpha": 113.3, "beta": 113.18, "gamma": 90.82}, "sites": [["Zn", "1a", 0, 0, 0], ["In", "1a", 0.2588, 0.7745, 0.5139], ["In", "1a", 0.4881, 0.5154, 0.0026], ["Te", "1a", 0.8619, 0.3536, 0.2822], ["Se", "1a", 0.0892, 0.1414, 0.7466], ["Se", "1a", 0.385, 0.9214, 0.26], ["Se", "1a", 0.6464, 0.6243, 0.7455]], "relaxed_in": "r²SCAN+rVV10", "starting_structure": "a calculated one from the Open Quantum Materials Database"}, "ground_state": {"method": "r²SCAN+rVV10", "program": "our DFT code", "energy_above_hull_meV_per_atom": 9, "magnetic_order": "none"}, "notes_on_the_results": {"notes": ["Charges from +1 to −1 were calculated, in a supercell of 49 atoms whose images lie 11.0 Å apart. There, at one mean-value k-point, away from Γ, VASP relaxed eleven defect structures with PBEsol, and then, with r²SCAN+rVV10, the best at each charge that the defect held. A relaxation stops, often at its first step in the second functional, once it is predicted to gain under 4 meV more in the first or 8 meV in the second, and that gain is counted. One that runs out of steps may have up to 50 meV left. The size correction (after Kumagai and Oba) uses a static permittivity of 10.3 to 11.1 by axis. Of three sites it is on the one that is lowest at a charge of −1, by 0.04 and 0.05 eV in PBEsol. Its other charges were started only there, and on another site its levels may differ.", "Aligned by the mean electrostatic potential, HSE06's valence-band top lies 0.23 eV below r²SCAN+rVV10's, and its conduction-band bottom 0.20 eV above r²SCAN+rVV10's, whose gap is 1.23 eV with the supercell's settings. These values leave out spin–orbit coupling, which narrows the ground state's gap by 0.10 eV. Unless it is said below, a deep level stays put while those edges move, so its depth changes by that edge's shift.", "At the level (0/−1) the hole is localised on a single N (one with 2 In and 1 Zn neighbours). Its energy is taken from the orbital that it empties, in the distorted cell with that orbital filled, since r²SCAN would spread it out, and moves with the valence-band top from r²SCAN to HSE06. It isn't known whether the defect can turn positive, since no starting structure put a second hole into the first one's distortion.", "At a charge of −1, it has 1 Zn at 1.92 Å and 2 In at 2.10 Å, where Se had 1 Zn at 2.47 Å and 2 In at 2.60 Å, and lies 0.4 Å off the site. At a charge of 0 the defect has the localised hole. 65% of its orbital is on one N, with 9% on one Te nearby. The N's bond to Zn, of 1.92 Å, lengthens by 0.05 Å, and its 2 bonds to In, of 2.10 Å, lengthen by 0.05 Å. The N moves 0.25 Å relative to those neighbours.", "These energies put the crystal 9 meV per atom above its competing phases of other formulas, which is within the functional's error, so it is taken as level with them, which narrows the chemical potentials' range or fixes them.", "At a charge of 0 the defect can capture an electron from the conduction-band bottom, which frees 1.05 eV. The atoms then move, by 2.9 amu^½ Å in mass-weighted distance, and give 0.36 eV to phonons, so the emission peaks at 0.68 eV. Of that relaxation, 0.09 eV is the correction for the cell's size, mostly for the ions' polarisation beyond it. The motion and its forces are only those within the cell. By the forces that set off that motion, the phonons' mean energy is 23 meV, and so the Huang–Rhys factor is 16. That makes the band 0.22 eV wide at half its height in the cold, and 0.33 eV at 300 K. The two states' parabolas cross 0.32 eV up, which is the classical barrier to capture without light. Any error in HSE06's gap passes into these energies. Stiff modes rule the phonons' mean energy, so the Huang–Rhys factor is a lower bound. In our tests in GaN, this method's emission peaks were 0.15 to 0.9 eV too low.", "With the Fermi level at the valence-band top, the formation energy is 4.13 eV at a charge of +1. By these runs that charge is never stable, and in a larger cell the defect may not keep it."]}, "run_times": {"this_property": ["Our DFT code, r²SCAN single point (7 atoms, 4×4×4 k-mesh): 17 s on 4 vCPUs (AMD EPYC).", "Our DFT code, r²SCAN single point (7 atoms, 240 k-points): 18 s on 16 vCPUs (AMD EPYC).", "Our DFT code, r²SCAN single point with band energies (7 atoms, 4×4×4 k-mesh, bands at 196 k-points): 18 s on 16 vCPUs (AMD EPYC).", "Our DFT code, r²SCAN single point with band energies (7 atoms, 4×4×4 k-mesh, bands at 7 k-points): 17 s on 4 vCPUs (AMD EPYC).", "Our DFT code, HSE06 single point with band energies (7 atoms, 100 k-points, bands at 2 k-points): 4.0 min on 16 vCPUs (AMD EPYC).", "Our DFT code, r²SCAN single point with band energies (7 atoms, 100 k-points, bands at 4 k-points): 18 s on 4 vCPUs (AMD EPYC).", "Our DFT code, r²SCAN DFPT Γ-point phonons, permittivity and Born charges with their ground state (7 atoms, 150 k-points, 648-point k-mesh for the density and further k-points of its own for the field's response): 4.7 min on 16 vCPUs (AMD EPYC).", "pydefect, finite-size charge corrections, 17 runs: 2 to 3 s each on 4 vCPUs (AMD EPYC), summing to 40 s.", "Its runs, timed or not, include those on the perfect crystal, and any on an element, but not those behind its hull of competing phases."]}}